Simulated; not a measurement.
{"formula": "La2Rh3IrGe4", "space_group": "P-4m2", "property": "relaxed structure and formation energy", "method": {"name": "r²SCAN", "program": "dft", "known_error": "On alloys and other crystals with few anions or none in our tests, it missed measured formation enthalpies by 0.05 eV per atom and volumes by 1.5% on average. Its competing phases and elements may have used any of our builds. Put on one zero, their energies agreed within 0.13 meV per atom in nine of ten, but about one magnetic run in fifty ended in another state."}, "notes": ["A learned potential took the relaxation's first steps, and DFT finished it. No distortion of lower symmetry was looked for, except any that an order of spins or orbitals brings, so the crystal may be unstable against one.", "The values with spin–orbit coupling rest on a further run, with no atom moved. All the others leave it out.", "The hull is built from a list of measured and predicted phases of these elements, in the same method. Most of those were relaxed by a learned potential and then loosely by DFT, which in a few left the potential's cell as it was.", "In our tests the cohesive energies of 22 transition metals missed by 0.4 eV per atom on average, and a compound carries its elements' errors in proportion.", "The states at the Fermi level are averaged over about 0.1 eV.", "A label such as Rh1 counts that element's sites, in the structure's order.", "The formation energy is relative to double hcp La, fcc Rh, fcc Ir and diamond Ge."], "structure": {"cell": {"a": 4.289, "c": 10.115}, "sites": [["La", "2g", 0, 0.5, 0.2563], ["Rh", "1a", 0, 0, 0], ["Rh", "2g", 0, 0.5, 0.6256], ["Ir", "1b", 0.5, 0.5, 0], ["Ge", "1c", 0.5, 0.5, 0.5], ["Ge", "1d", 0, 0, 0.5], ["Ge", "2g", 0, 0.5, 0.8714]], "relaxed_in": "r²SCAN", "before_relaxation": {"source": "a calculated one from the Alexandria database", "space_group": "P-4m2", "cell": {"a": 4.308, "c": 10.199}, "sites": [["La", "2g", 0, 0.5, 0.2562], ["Rh", "1a", 0, 0, 0], ["Rh", "2g", 0, 0.5, 0.6266], ["Ir", "1b", 0.5, 0.5, 0], ["Ge", "1c", 0.5, 0.5, 0.5], ["Ge", "1d", 0, 0, 0.5], ["Ge", "2g", 0, 0.5, 0.8708]]}}, "values": {"formation_energy_eV_per_atom": -0.924, "energy_above_hull_meV_per_atom": 19, "cohesive_energy_eV_per_atom": 5.61, "band_gap_eV": 0.0, "states_at_fermi_level_per_eV_per_atom": 0.58, "unenhanced_sommerfeld_coefficient_mJ_per_K2_per_mol_of_atoms": 1.37, "density_g_per_cm3": 9.54, "volume_Å3_per_atom": 18.6, "magnetic_order": "none", "formation_energy_with_spin_orbit_eV_per_atom": -0.92, "band_gap_with_spin_orbit_eV": 0.0, "states_at_fermi_level_with_spin_orbit_per_eV_per_atom": 0.6, "dimensions_of_bonding": 3, "is_polar": false, "nearest_neighbours_Å": {"Rh–Ge": 2.49, "Ir–Ge": 2.51, "La–Rh": 3.26}, "neighbours": {"La": "6 Rh (4 at 3.26 and 2 at 3.36 Å), 8 Ge (4 at 3.27 and 4 at 3.30 Å) and 2 Ir at 3.36 Å [1 more Ge at 3.89 Å]", "Rh1": "4 Ge at 2.51 Å, 4 Ir at 3.03 Å and 4 La at 3.36 Å", "Rh2": "5 Ge at 2.49 Å and 4 La at 3.26 Å", "Ir": "4 Ge at 2.51 Å, 4 Rh at 3.03 Å and 4 La at 3.36 Å", "Ge1 and Ge2": "4 Rh at 2.49 Å, 4 Ge at 3.03 Å and 4 La at 3.27 Å", "Ge3": "3 Rh (1 at 2.49 and 2 at 2.51 Å), 2 Ir at 2.51 Å and 4 La at 3.30 Å [1 more La at 3.89 Å]"}, "shortest_distances_of_other_pairs_Å": {"Rh–Rh": 3.96}, "lowest_mixture_of_other_formulas": [{"formula": "LaRh2Ge2", "space_group": "I4/mmm", "share_of_atoms": 0.5, "formation_energy_eV_per_atom": -0.967, "structure_is_from": "the Materials Project"}, {"formula": "LaRhIrGe2", "space_group": "I-4m2", "share_of_atoms": 0.5, "formation_energy_eV_per_atom": -0.919, "structure_is_from": "Alexandria"}], "energy_above_that_mixture_meV_per_atom": 19}, "notes_on_the_results": {"notes": ["Another structure of this formula, one from the Materials Project in space group P-4m2 too but with its atoms arranged differently, lies 19 meV per atom below the crystal. That structure has a formation energy of −0.943 eV per atom and 18.7 Å³ per atom, and is listed with 10 atoms in its primitive cell. On its own mesh of k-points, that structure's gap is zero in r²SCAN.", "No lower state came from starting with parallel or opposed spins."]}, "run_times": {"relaxation_and_ground_state": ["The learned potential PET-MAD, first guess at the structure, which DFT may not use (10 atoms): 12 s on 4 vCPUs (AMD EPYC).", "r²SCAN single point, 9 runs (10 atoms): from 15 s (196 k-points, light settings) to 45 s (192 k-points, spin-polarised, light settings) on 4 vCPUs, summing to 3.8 min.", "r²SCAN single point, 3 runs (20 atoms, spin-polarised, light settings): from 19 s (98 k-points) to 31 s (96 k-points) on 16 vCPUs (AMD EPYC), summing to 71 s.", "r²SCAN relaxation (10 atoms, 196 k-points, 5 steps): 31 s on 4 vCPUs (AMD EPYC).", "r²SCAN single point with band energies (10 atoms, 256 k-points, bands at 126 k-points): 11 s on 16 vCPUs (AMD EPYC).", "r²SCAN single point with density of states (10 atoms, 147 k-points, 1,176-point k-mesh for the density of states): 43 s on 4 vCPUs (AMD EPYC).", "r²SCAN+SOC single point with density of states (10 atoms, 147 k-points, 1,176-point k-mesh for the density of states): 47 s on 16 vCPUs (AMD EPYC).", "Together these used 55 vCPU-minutes."]}}